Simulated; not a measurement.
{"formula": "KLuMgTe3", "space_group": "Cmcm", "property": "electric field gradients and quadrupole couplings", "method": {"name": "r²SCAN+rVV10", "program": "dft", "known_error": "In our tests on 74 crystals, 83 quadrupole couplings of various elements lay typically 10% from the measured ones, and within 25% four times in five, though small ones can be far off."}, "notes": ["The gradients are for atoms at rest. Vzz is the tensor's principal value of largest size. A coupling is the size of eQVzz/h, for the isotope's tabulated quadrupole moment Q (Stone, IAEA, INDC(NDS)-0833, 2021). A site's number counts its element's sites in the structure's order.", "Spin–orbit coupling is left out, which can move the gradients at and beside Lu and Te. In our tests it moved some heavy elements' by next to nothing, and Bi's in Bi₂Se₃ by over half.", "The remaining notes are on the crystal's structure and ground state.", "The gap in r²SCAN+rVV10 is typically 20 to 30% too narrow, by our tests.", "With spin–orbit coupling a gap in r²SCAN+rVV10 is usually too narrow, so it needn't be nearer the real one than the gap without."], "caution": "Some of these results are doubtful; see the notes after them.", "values": {"sites": {"K": {"Vzz_1e21_V_per_m2": -0.166, "asymmetry": 0.29, "isotope": "39K", "quadrupole_coupling_size_MHz": 0.242, "highest_NQR_line_MHz": 0.123}, "Lu": {"Vzz_1e21_V_per_m2": 9.82, "asymmetry": 0.05, "isotope": "175Lu", "quadrupole_coupling_size_MHz": 829, "highest_NQR_line_MHz": 178}, "Mg": {"Vzz_1e21_V_per_m2": -0.75, "asymmetry": 0.46, "Vzz_axis": "along c", "isotope": "25Mg", "quadrupole_coupling_size_MHz": 3.6, "highest_NQR_line_MHz": 1.04}, "Te1": {"Vzz_1e21_V_per_m2": 2.04, "asymmetry": 0.88}, "Te2": {"Vzz_1e21_V_per_m2": 6.75, "asymmetry": 0.74}}}, "structure": {"cell": {"a": 4.413, "b": 15.486, "c": 11.585}, "sites": [["K", "4c", 0, 0.2494, 0.25], ["Lu", "4a", 0, 0, 0], ["Mg", "4c", 0, 0.5355, 0.25], ["Te", "4c", 0, 0.927, 0.25], ["Te", "8f", 0, 0.3694, 0.5514]], "relaxed_in": "r²SCAN+rVV10", "starting_structure": "a calculated one from the Open Quantum Materials Database"}, "ground_state": {"method": "r²SCAN+rVV10", "program": "dft", "energy_above_hull_meV_per_atom": 31, "magnetic_order": "none"}, "notes_on_the_results": {"notes": ["Where the asymmetry is near 1, Vzz's sign and axis say little."]}, "run_times": {"this_property": ["r²SCAN+rVV10 single point with electric field gradients (12 atoms, 120 k-points): 43 s on 4 vCPUs (Intel Xeon)."]}}